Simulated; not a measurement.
{"formula": "DyFeO3", "space_group": "Pnma", "property": "the electronic and static permittivities, Born charges and optical vibrations at Γ", "method": {"name": "the dielectric response, starting from the crystal as relaxed in PBE", "program": "our DFT code", "run_in": "PBE", "as_run": ["Our DFT code calculated the response to a field and the vibrations at Γ by perturbation theory in PBE, for the relaxed crystal, in its magnetic order."], "by_quantity": ["birefringence: PBE, of the electrons alone, at long wavelengths; in size", "refractive index: PBE, of the electrons alone, at long wavelengths"], "in_general": "Perturbation theory gives the electronic permittivity and, except in most magnets, the Born charges. Where it can't take the ground state's functional, another stands in. Harmonic vibrations give the ions' part. Against measurements, r²SCAN's electronic permittivity was typically 5% off (HSE06's 2%), at worst 31% high or 66% low, and the top frequency 3%. Across 120 crystals, r²SCAN's static permittivity was typically 4% off below 20, and 21% above. Our DFT code gives the electrons' response and force constants. A repeat uses VASP. Our own scripts take slopes where runs give only forces or Berry phases, impose symmetry and sum rules, find the modes, and apply Gonze and Lee's formulas.", "caveats": ["In our tests r²SCAN's ε∞ was 7% above measurement in GaAs, but 29% in Cu₂O, whose band edge has d states.", "Our PAW files hold the 4f electrons of Dy in the core, as those of a trivalent ion, so its 4f moments and levels are left out unless a method treats that shell by name."]}, "notes": ["Our DFT code calculated the response to a field and the vibrations at Γ by perturbation theory in PBE, for the relaxed crystal, in its magnetic order."], "caution": "Some of these results are doubtful; see the notes after them.", "values": {"electronic_permittivity": 11.6, "static_permittivity": 53.0, "refractive_index": 3.406, "birefringence": 0.213, "lowest_optical_vibration_at_Γ_in_cm⁻¹": 66, "highest_vibration_at_Γ_without_the_longitudinal_shift_in_cm⁻¹": 545, "highest_vibration_at_Γ_with_the_longitudinal_shift_in_cm⁻¹": 545}, "structure": {"cell": {"a": 5.658, "b": 7.636, "c": 5.282}, "sites": [["Dy", "4c", 0.0731, 0.25, 0.4791], ["Fe", "4a", 0, 0, 0], ["O", "4c", 0.4598, 0.25, 0.614], ["O", "8d", 0.1936, 0.5582, 0.6931]], "relaxed_in": "PBE", "starting_structure": "a measured one from the Crystallography Open Database"}, "notes_on_the_results": {"notes": ["Electronic permittivity ε∞, with the ions held: 12.22 along a, 11.79 along b and 10.78 along c, with a mean of 11.60. Well below the gap and above the vibrations, the mean gives a refractive index of 3.406, and the birefringence is 0.213. In PBE, whose gaps are usually too narrow, the least direct gap is only 0.57 eV, so the index and the figures that follow from it may be too large. In our tests r²SCAN's ε∞ was 7% above measurement in GaAs, but 29% in Cu₂O, whose band edge has d states.", "Born charges in e, as means over directions: Dy +3.89 (principal values +3.63, +3.73 and +4.31), Fe +5.04, O1 −2.99 (principal values −3.89, −2.95 and −2.12), O2 −2.97 (principal values −4.00, −2.55 and −2.35).", "Static permittivity, with the ions free and the cell held: 55.4 along a, 55.5 along b and 48.3 along c, with a mean of 53.0. Of the 41.5 that the ions add to the mean, 7.57 comes from the vibration at 189 cm⁻¹ (kinetic energy 57% Fe and 37% O), 6.46 from that at 204 cm⁻¹ (67% O, 18% Fe and 15% Dy) and 6.38 from that at 142 cm⁻¹ (52% O and 43% Fe). The lowest vibration that adds 0.1 or more is at 91 cm⁻¹ (73% Dy and 24% Fe), and adds 0.61. The polar vibrations' mean frequency, weighted by what each adds and taken over inverse squares, is 183 cm⁻¹.", "Optical vibrations at Γ, without the longitudinal shift, run from 66 to 545 cm⁻¹, and number 57. The lowest one's kinetic energy is 78% Dy, 12% O and 11% Fe, and the highest one's 100% O. With the field that a long polar wave brings, the polar vibrations reach 543 cm⁻¹ at most, so the highest frequency is still the 545 of one that isn't polar."], "on_the_method": {"caveats": ["In PBE, whose gaps are usually too narrow, the least direct gap is only 0.57 eV, so the index and the figures that follow from it may be too large."]}}, "run_times": {"this_calculation": ["Our DFT code, PBE DFPT Γ-point phonons, permittivity and Born charges with their ground state (20 atoms, 180 k-points, 960-point k-mesh for the field's response in a reduced basis, spin-polarised): 52 min on 16 vCPUs (AMD EPYC)."]}}